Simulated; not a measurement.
{"formula": "In2Ti2O7", "space_group": "C2/m", "property": "lattice thermal conductivity", "of": {"temperature_K": 300}, "method": {"name": "the phonons' Boltzmann equation with three-phonon, four-phonon and isotope scattering, and wave-like tunnelling between branches, on forces from r²SCAN", "program": "The DFT code, phono3py 4.13 and FourPhonon 1.3, with our own scripts for the force constants", "known_error": "In our test of r²SCAN near 300 K on 44 crystals that are bonded in three dimensions, it lay typically 13% above single crystals' measured values and 50% above polycrystals', and one in ten was off by a factor of 2."}, "notes": ["The crystal is taken as perfectly ordered, and any mixing of its elements on one kind of site, as in a solid solution, would usually lower the conductivity, and greatly if their masses differ widely.", "The conductivity is a mean over directions, for the perfect lattice as it is at 0 K, whether or not that survives to this temperature.", "The force constants were fitted to the forces in 128 randomly displaced supercells, with Born charges found by perturbation theory with r²SCAN.", "The strongest bonds set the cubic forces' share, which says little of a loosely held atom.", "The carriers' medians are weighted by the heat that each mode carries, and that of the free path needn't be the product of the other two. These medians follow whichever modes still carry the heat, so more scattering can raise them.", "Branches are counted from the lowest at each wavevector.", "The phonons' mesh has 810 wavevectors, and a listed mode's share of the heat is that of all its equivalent wavevectors together. The modes nearest Γ also stand for the longer waves that the mesh misses, so their shares, and those of the lowest frequencies, depend on the mesh.", "Tunnelling between branches is in the conductivity, and is left out of the shares of the heat and of the medians.", "The grains' walls are taken to scatter every phonon. The values by axis within one grain have the bulk crystal's tunnelling.", "An element's sites are numbered in the order in which the structure lists them.", "Wavevectors q are in the reciprocal axes of the conventional cell.", "The remaining notes are on the crystal's structure and ground state.", "In a wide-gap oxide of Ti, V, Nb, Ta, Mo or W, the gap in r²SCAN is typically 0 to 15% below the measured edge of absorption, by our tests."], "structure": {"cell": {"a": 6.493, "b": 9.064, "c": 5.208, "beta": 100.72}, "sites": [["In", "4g", 0, 0.3117, 0], ["Ti", "4i", 0.2501, 0, 0.3994], ["O", "2c", 0, 0, 0.5], ["O", "4i", 0.429, 0, 0.7271], ["O", "8j", 0.2322, 0.1699, 0.2062]], "relaxed_in": "r²SCAN", "starting_structure": "a calculated one, made by putting other elements into a structure from the Materials Project or the Crystallography Open Database and relaxing it with the learned potential PET-OMat"}, "values": {"conductivity_W_per_m_K": 6.2, "conductivity_by_axis_W_per_m_K": {"a": 6.5, "b": 5.9, "c": 6.2}, "isotopically_pure_conductivity_W_per_m_K": 6.2, "conductivity_in_100_nm_grains_W_per_m_K": 4.0, "conductivity_by_axis_within_one_100_nm_grain_W_per_m_K": {"a": 4.5, "b": 3.7, "c": 3.9}, "frequency_below_which_heat_is_carried_in_100_nm_grains_cm-1": {"50%": 72, "90%": 271}, "percent_of_heat_by_the_lowest_three_branches_in_100_nm_grains": 75, "lattice_thermal_diffusivity_mm2_per_s": 2.7, "isochoric_heat_capacity_MJ_per_m3_K": 2.3, "heat_carriers": {"median_free_path_nm": 47, "median_speed_km_per_s": 2.9, "median_lifetime_ps": 13, "percent_of_heat_capacity_that_carries_half_the_heat": 0.77}, "frequency_below_which_heat_is_carried_cm-1": {"50%": 60, "90%": 156}, "percent_of_heat_by_frequency_cm-1": {"0 to 50": 42, "50 to 100": 40, "100 to 150": 7, "150 to 200": 3, "200 to 250": 1, "250 to 300": 1, "300 to 350": 1, "over 350": 4}, "percent_of_heat_by_branch": {"1": 38, "2": 25, "3": 21, "4": 2, "5": 1, "6": 1, "7 to 33": 11}, "modes_that_carry_the_most_heat": [{"branch": 1, "at": "q = (0, 1/5, 0)", "equivalent_wavevectors": 2, "frequency_cm-1": 21, "speed_km_per_s": 3.0, "lifetime_ps": 130, "percent_of_heat": 2.8}, {"branch": 1, "at": "q = (0, 1/5, 1/9)", "equivalent_wavevectors": 4, "frequency_cm-1": 26, "speed_km_per_s": 2.8, "lifetime_ps": 87, "percent_of_heat": 2.5}, {"branch": 3, "at": "q = (1/9, 1/5, 0)", "equivalent_wavevectors": 4, "frequency_cm-1": 61, "speed_km_per_s": 6.3, "lifetime_ps": 15, "percent_of_heat": 2.2}, {"branch": 3, "at": "q = (0, 0, 1/9)", "equivalent_wavevectors": 2, "frequency_cm-1": 46, "speed_km_per_s": 6.1, "lifetime_ps": 26, "percent_of_heat": 2.2}, {"branch": 1, "at": "q = (1/9, 1/5, 0)", "equivalent_wavevectors": 4, "frequency_cm-1": 24, "speed_km_per_s": 3.0, "lifetime_ps": 59, "percent_of_heat": 2.0}, {"branch": 1, "at": "q = (1/9, 0, 0)", "equivalent_wavevectors": 2, "frequency_cm-1": 18, "speed_km_per_s": 3.2, "lifetime_ps": 110, "percent_of_heat": 1.9}, {"branch": 1, "at": "q = (0, 0, 1/9)", "equivalent_wavevectors": 2, "frequency_cm-1": 21, "speed_km_per_s": 2.9, "lifetime_ps": 93, "percent_of_heat": 1.8}, {"branch": 3, "at": "q = (0, 1/5, 0)", "equivalent_wavevectors": 2, "frequency_cm-1": 43, "speed_km_per_s": 5.7, "lifetime_ps": 22, "percent_of_heat": 1.7}], "heat_capacity_weighted_anharmonic_linewidth_percent_of_frequency": 3.2, "cubic_forces_at_classical_thermal_displacements_percent_of_harmonic": 15, "four_phonon_percent_of_heat_carrying_phonons_scattering": 11, "tunnelling_percent_of_conductivity": 6}, "ground_state": {"method": "r²SCAN", "program": "dft", "energy_above_hull_meV_per_atom": 33, "magnetic_order": "none"}, "notes_on_the_results": {"notes": ["The conductivity would be 13% higher without four-phonon scattering, and unchanged in the relaxation-time approximation.", "Our own correction for the longest sound waves, which phono3py's mesh samples poorly, gives 14% of the conductivity.", "Tunnelling isn't calculated again for the mean values without four-phonon scattering, with one isotope of each element and in grains, but is held at 0.40 W/(m K).", "By the fitted force constants, the lowest optical mode at Γ is 108 cm⁻¹, with 72% of its kinetic energy on O (72% on O3) and 24% on Ti; and the lowest mode of the waves that double the cell, at q = (1/2, 1/2, 0), is 57 cm⁻¹, with 63% of its kinetic energy on In, 20% on Ti and 17% on O.", "A separate calculation of its harmonic spectrum, by frozen waves, found no imaginary mode at its own wavevectors."]}, "run_times": {"this_property": ["Drawing of randomly displaced supercells: 2 s on 4 vCPUs (AMD EPYC).", "r²SCAN single point, 34 runs: from 8 s to 18 s (both of those: 55 atoms, 9 k-points) on 16 vCPUs, summing to 6.3 min.", "r²SCAN single point, 98 runs: from 10 s (33 atoms, 6 k-points) to 48 s (55 atoms, 6 k-points) on 4 vCPUs (AMD EPYC), summing to 33 min.", "r²SCAN DFPT permittivity and Born charges with their ground state (11 atoms, 64 k-points, further k-points of its own for the field's response): 13 s on 16 vCPUs (Intel Xeon).", "phono3py and FourPhonon, phonon Boltzmann transport with three-phonon scattering and randomly sampled four-phonon processes, after a fit of force constants to given forces (11 atoms, 810 three-phonon q-points): 5.6 min on 16 vCPUs (Intel Xeon).", "Together these used 5.4 vCPU-hours."]}}